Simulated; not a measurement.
{"formula": "Sr2Ag12Ga5", "space_group": "R-3m", "property": "relaxed structure and formation energy", "method": {"name": "r²SCAN", "program": "dft", "known_error": "On alloys and other crystals with few anions or none in our tests, it missed measured formation enthalpies by 0.05 eV per atom and volumes by 1.5% on average. Its competing phases and elements may have used any of our builds. Put on one zero, their energies agreed within 0.13 meV per atom in nine of ten, but about one magnetic run in fifty ended in another state."}, "notes": ["A learned potential took the relaxation's first steps, and DFT finished it. No distortion of lower symmetry was looked for, except any that an order of spins or orbitals brings, so the crystal may be unstable against one.", "The hull is built from a list of measured and predicted phases of these elements, in the same method. Most of those were relaxed by a learned potential and then loosely by DFT, which in a few left the potential's cell as it was.", "In our tests the cohesive energies of 22 transition metals missed by 0.4 eV per atom on average, and a compound carries its elements' errors in proportion.", "The states at the Fermi level are averaged over about 0.1 eV.", "A label such as Ag1 counts that element's sites, in the structure's order.", "The formation energy is relative to fcc Sr (ferromagnetic in r²SCAN, unlike the real metal; the moments lower that metal by about 8 meV per Sr atom), fcc Ag and α-Ga.", "Our list of phases has no other structure of this formula, so none was compared."], "values": {"formation_energy_eV_per_atom": -0.156, "energy_above_hull_meV_per_atom": 52, "cohesive_energy_eV_per_atom": 2.9, "band_gap_eV": 0.0, "states_at_fermi_level_per_eV_per_atom": 0.26, "unenhanced_sommerfeld_coefficient_mJ_per_K2_per_mol_of_atoms": 0.62, "density_g_per_cm3": 8.2, "volume_Å3_per_atom": 19.37, "magnetic_order": "none", "dimensions_of_bonding": 3, "is_polar": false, "nearest_neighbours_Å": {"Ga–Ga": 2.55, "Ag–Ga": 2.74, "Sr–Ag": 3.37}, "neighbours": {"Sr": "15 Ag at 3.37 to 3.71 Å and 4 Ga (1 at 3.47 and 3 at 3.68 Å)", "Ag1": "4 Ga (2 at 2.74 and 2 at 3.14 Å), 6 Ag (2 at 2.85, 2 at 2.87 and 2 at 2.91 Å) and 2 Sr at 3.37 Å", "Ag2": "3 Ga (2 at 2.74 and 1 at 2.97 Å), 6 Ag (2 at 2.85, 2 at 2.86 and 2 at 2.91 Å) and 3 Sr (1 at 3.46, 1 at 3.50 and 1 at 3.71 Å)", "Ga1": "4 Ga (1 at 2.55 and 3 at 2.95 Å), 9 Ag (3 at 2.97 and 6 at 3.14 Å) and 1 Sr at 3.47 Å", "Ga2": "8 Ag at 2.74 Å, 2 Ga at 2.95 Å and 2 Sr at 3.68 Å [icosahedron]"}, "lowest_mixture_of_other_formulas": [{"formula": "Ag", "share_of_atoms": 0.579}, {"formula": "SrAgGa3", "space_group": "I-4m2", "share_of_atoms": 0.263, "formation_energy_eV_per_atom": -0.428, "structure_is_by_analogy": true}, {"formula": "SrGa2", "space_group": "P6/mmm", "share_of_atoms": 0.158, "formation_energy_eV_per_atom": -0.602, "structure_is_from": "the Materials Project"}], "energy_above_that_mixture_meV_per_atom": 52}, "structure": {"cell": {"a": 9.582, "c": 13.886}, "sites": [["Sr", "6c", 0, 0, 0.3419], ["Ag", "18f", 0.2995, 0, 0], ["Ag", "18h", 0.1625, 0.8375, 0.1815], ["Ga", "6c", 0, 0, 0.0919], ["Ga", "9d", 0.5, 0, 0.5]], "relaxed_in": "r²SCAN", "before_relaxation": {"source": "a calculated one from the Alexandria database", "space_group": "R-3m", "cell": {"a": 9.666, "c": 14.126}, "sites": [["Sr", "6c", 0, 0, 0.342], ["Ag", "18f", 0.3, 0, 0], ["Ag", "18h", 0.1614, 0.8386, 0.181], ["Ga", "6c", 0, 0, 0.0904], ["Ga", "9d", 0.5, 0, 0.5]]}}, "notes_on_the_results": {"notes": ["The relaxed crystal is itself among the listed phases, one from Alexandria.", "No lower state came from starting with parallel spins."]}, "run_times": {"relaxation_and_ground_state": ["The learned potential PET-MAD, first guess at the structure, which DFT may not use (19 atoms): 13 s on 4 vCPUs (AMD EPYC).", "r²SCAN single point, 2 runs (19 atoms): 26 s (32 k-points, spin-polarised) and 27 s (108 k-points, light settings) on 4 vCPUs (Intel Xeon).", "r²SCAN single point, 3 runs (19 atoms): from 17 s to 17 s (both of those: 108 k-points, spin-polarised, light settings) on 16 vCPUs (Intel Xeon), summing to 51 s.", "r²SCAN relaxation, 2 runs (19 atoms, 4 steps): 15 s (108 k-points) and 32 s (256 k-points) on 16 vCPUs (Intel Xeon).", "r²SCAN single point with band energies (19 atoms, 112 k-points, bands at 101 k-points): 36 s on 16 vCPUs (Intel Xeon).", "Together these used 40 vCPU-minutes."]}}